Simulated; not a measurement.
{"formula": "Cs3Pu2O7", "space_group": "I4/mmm", "property": "band gap", "method": {"name": "HSE06, without phonons or spin–orbit coupling", "program": "dft", "known_error": "In our tests HSE06 left no gap in two magnets that are measured to have one of about 1 eV or more."}, "notes": ["The calculation keeps the crystal's symmetry, so it could miss a gap that needs orbitals or charges to order, or atoms to pair.", "The remaining notes are on the crystal's structure and ground state.", "A partly filled 5f shell has several states in r²SCAN, and a calculation can end in one that is up to 0.1 eV per atom above the lowest, with another gap and another ranking of the magnetic orders.", "r²SCAN can give a metal moments that are too large, or that the real one lacks, and can choose the wrong order."], "caution": "The crystal's structure or ground state is in some doubt; see the notes after the results.", "structure": {"cell": {"a": 4.368, "c": 23.633}, "sites": [["Cs", "2a", 0, 0, 0], ["Cs", "4e", 0, 0, 0.1897], ["Pu", "4e", 0, 0, 0.4091], ["O", "2b", 0, 0, 0.5], ["O", "4e", 0, 0, 0.328], ["O", "8g", 0, 0.5, 0.0926]], "relaxed_in": "r²SCAN", "starting_structure": "a calculated one from the Alexandria database"}, "values": {"band_gap_eV": 0.0}, "ground_state": {"method": "r²SCAN", "program": "dft", "energy_above_hull_meV_per_atom": 90, "band_gap_eV": 0.0, "band_gap_with_spin_orbit_eV": 0.0, "magnetic_order": "antiferromagnetic", "kind_of_order_is_decided_in_this_method": false}, "notes_on_the_results": {"notes": ["The remaining notes are on the crystal's structure and ground state.", "The ground state's moments on plutonium are the spins alone, without the orbital moments that spin–orbit coupling brings. The real moments on plutonium, and their order, may be quite different, or they may vanish.", "The magnetic order is undecided, since the lowest states are too close to rank with confidence.", "A distortion to a lower symmetry shifts atoms by up to 0.01 Å, which is averaged out in the structure that is given.", "r²SCAN puts the filled 5f levels of plutonium too high and the empty ones too low, which can close a gap. Such salts are usually insulators, so the real crystal may well have a gap."]}, "run_times": {"this_property": ["HSE06 single point with band energies, 3 runs (12 atoms, 72 k-points, bands at 5 k-points, spin-polarised): 10 to 16 min each on 16 vCPUs (Intel Xeon), summing to 40 min.", "PBEsol+U single point, 3 runs (12 atoms, 20 k-points, spin-polarised): 24 to 53 s each on 4 vCPUs (Intel Xeon), summing to 1.9 min.", "PBEsol+U search for the lowest filling of the orbitals (12 atoms, 20 k-points, spin-polarised, light settings): 2.1 min on 4 vCPUs (Intel Xeon).", "HSE06 single point (12 atoms, 72 k-points, spin-polarised): 9.8 min on 16 vCPUs (Intel Xeon).", "Together these used 14 vCPU-hours."]}}